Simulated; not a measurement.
{"step": "CH3CCH2* → CH2CCH2* + H*", "face": "Cu(111)", "about": "Part of a network of reactions for the thermal atomic layer deposition of Cu on itself. The slab was cut from the crystal at rev-vdW-DF2's lattice (a = 3.608 Å), and is 6.2 Å thick, with its lowest 50% of atoms held. In rev-vdW-DF2's tests of this slab with Cl, CO and an adatom, a finer k-mesh than the energies' moved an energy of adsorption by up to 0.02 eV (1.4%), a wider cell (where the site was the same) by 0.03 eV (2.2%), and more held layers by 0.04 eV (3.0%), where the percentages are of those energies' mean size.", "method": "Plane-wave PAW DFT in our DFT code. rev-vdW-DF2 made the structures and vibrations, from starts that learned potentials proposed, and r²SCAN+rVV10, optB88-vdW and RPBE are single points on those structures. optB88-vdW is close kin to rev-vdW-DF2, so their agreement shows little, and RPBE has no dispersion, so it binds large fragments too weakly. A star marks what is adsorbed. Each fragment is alone in its cell on a clean face, where a film that grows is crowded and rough. Energies are electronic, with no zero-point energy unless they say so. The slab is Cu64, with its lowest 32 atoms held, in a cell of 0.90 nm² by 22.5 Å, with a dipole correction. Its k-mesh is 2×2 shifted for structures and 4×4 shifted for energies, which are extrapolated from a Gaussian smearing of 0.2 eV. Each energy had a search for lower electronic states. rev-vdW-DF2's also tested for a magnet, and the other methods have spin only where it found one. Wavenumbers are with the slab held still, so by the reduced mass the stretch of a bond to one of its atoms is too low, by up to about half where that atom is much the lighter. Reactants and products are each at their lowest found, and apart, from runs that aren't among those timed here. Atoms count as bonded within 1.22 times the sum of their covalent radii plus 0.1 Å, and hollows of different stacking aren't told apart.", "search": "The learned potential PET-MAD began 18 scans and 40 guesses with the bonds half made, and refined the lowest, which it also tried at 24 other places. Another learned potential climbed from 32 copies of the lowest tops. DFT tried 1 of the lowest paths, and a lower one may exist. Moves between sites and conformers are taken to be faster than the step. One calculator jumped between all these structures, which is the likely cause of any warning on its trajectory's energy.", "known_errors": ["Against 15 barriers of small molecules on Ru, Rh, Ir and NiAl, derived from measurements (three are those of functionals that match molecular beams, one of them RPBE), the mean absolute error was 0.41 eV (46% of the mean size) in rev-vdW-DF2, 0.50 (55%) in r²SCAN+rVV10, 0.35 (39%) in optB88-vdW and 0.16 (18%) in RPBE. On average rev-vdW-DF2 put the 7 from the gas 0.56 eV (77%) too low, the 5 splittings on the surface 0.29 eV (31%) too low and the 3 recombinations 0.28 eV (22%) too high. In rev-vdW-DF2, 29 differences between them of over 0.2 eV (0.87 on average) were 58% off, and 86% had the right sign. So rev-vdW-DF2 missed our pass mark (0.2 eV and 25%, with differences under 50% off and 85% right in sign). RPBE met it. Trends between faces are barely tested. No measured case had a halogen, a precursor or a large ligand, or was on Mo or a silicide.", "A random 162 steps were searched again on PET-MAD alone, about three times as hard and from another seed. In rev-vdW-DF2 its top was over 0.1 eV lower (about 14% of a typical barrier) in 24, and that much higher in 11. Only 10 of the lower ones were converged saddles that lead to the products, and those were at most 0.5 eV lower.", "As a test of the program alone, VASP made r²SCAN+rVV10 single points on the same structures for 1099 steps of smaller fragments without spin. Its barriers differed from our DFT code's by a mean 0.004 eV (0.6% of their mean size), and by at most 0.03."], "outcome": "The top is a saddle that was converged on DFT's forces, with a negative curvature along its mode. DFT relaxations from its two sides gave the structures before and after it. Those could stop at 0.05 eV/Å, so either may be a shelf and no true minimum.", "top_above_the_reactants_eV": {"rev-vdW-DF2": 0.99, "r²SCAN+rVV10": 0.95, "optB88-vdW": 1.08, "RPBE": 1.15, "range": "0.20 eV, 19% of their mean size (0.13 eV without RPBE)"}, "reaction_energy_eV": {"rev-vdW-DF2": 0.46, "r²SCAN+rVV10": 0.34, "optB88-vdW": 0.52, "RPBE": 0.62, "range": "0.28 eV, 58% of their mean size (0.18 eV without RPBE)", "signs": "agree"}, "rates": {"about": "By transition-state theory, at kT/h over the highest in free energy of the top and the two sides, with no tunnelling, diffusion or count of equivalent paths. Where two fragments meet, a constant is per site, and is to be multiplied by both coverages. The adsorbate's atoms vibrate harmonically on a rigid slab, with imaginary modes and those under 50 cm⁻¹ raised to that, which understates the entropy of what is loosely bound.", "°C": [200, 300, 400], "forward": {"rev-vdW-DF2_zero_point_change_to_the_top_eV": -0.17, "rev-vdW-DF2_prefactor_over_the_top_at_300_°C_per_s": "1.8e+12", "log10_rate_constant_per_s": {"rev-vdW-DF2": [3.4, 5.0, 6.1], "r²SCAN+rVV10": [3.9, 5.4, 6.5], "optB88-vdW": [2.4, 4.2, 5.4], "RPBE": [1.7, 3.6, 4.9], "range": [2.2, 1.8, 1.6], "range_without_RPBE": [1.5, 1.2, 1.1]}}, "backward": {"rev-vdW-DF2_zero_point_change_to_the_top_eV": -0.03, "rev-vdW-DF2_prefactor_over_the_top_at_300_°C_per_s": "9.1e+12", "log10_rate_constant_per_s": {"rev-vdW-DF2": [7.6, 8.6, 9.3], "r²SCAN+rVV10": [6.8, 7.9, 8.7], "optB88-vdW": [7.3, 8.3, 9.1], "RPBE": [7.5, 8.5, 9.2], "range": [0.8, 0.7, 0.6], "range_without_RPBE": [0.8, 0.7, 0.6]}}}, "in_rev-vdW-DF2": {"apart": {"CH3CCH2*": "C to 1 Cu; C to 2 Cu", "CH2CCH2*": "C to 1 Cu (×2); C to 2 Cu", "H*": "H to 3 Cu"}, "along_the_path": {"before": {"eV_against_the_top_on_the_structures_mesh": -1.01, "parting_C5–H6_Å": 1.11, "bonded": "C to 1 Cu; C to 2 Cu"}, "top": {"eV_against_the_top_on_the_structures_mesh": 0.0, "parting_C5–H6_Å": 1.72, "bonded": "C to 1 Cu (×2); C to 3 Cu; H to 1 Cu"}, "after": {"eV_against_the_top_on_the_structures_mesh": -0.35, "parting_C5–H6_Å": 2.63, "bonded": "C to 1 Cu (×2); C to 2 Cu; H to 3 Cu"}}, "at_the_top": {"bonds_to_the_slab_Å": {"C1–Cu(s)": [2.1], "C4–Cu(s)": [1.98, 2.31, 2.34], "C5–Cu(s)": [2.17], "H6–Cu(s)": [1.61]}, "own_bonds_Å": {"C1–H2": 1.09, "C1–H3": 1.1, "C1–C4": 1.42, "C4–C5": 1.46, "C5–H7": 1.1, "C5–H8": 1.09}, "bader_charge_e": -0.53, "bader_charges_e": {"C1": -0.15, "H2": 0.04, "H3": 0.02, "C4": -0.27, "C5": -0.13, "H6": -0.11, "H7": 0.03, "H8": 0.05}, "work_function_eV": {"clean": 5.02, "with_it": 4.53}, "d_band_centre_of_the_bonded_atoms_when_clean_eV": -2.44, "largest_move_of_a_slab_atom_Å": 0.17, "wavenumbers_cm-1": "992i 85 159 165 271 279 314 411 490 620 808 835 943 982 1012 1119 1247 1403 1427 1436 2953 2953 3048 3060", "structure_Å": "C1 0.00 0.00 2.12; H2 0.99 -0.46 2.22; H3 -0.76 -0.41 2.80; C4 -0.11 1.34 1.67; C5 -1.24 2.12 2.16; H6 -2.59 2.55 1.18; H7 -1.91 1.63 2.89; H8 -1.05 3.17 2.38; Cu(s) -0.34 -0.35 0.08; Cu(s) 1.00 1.97 0.16; Cu(s) -1.63 1.93 0.04"}}, "run_times": ["a search for a fragment's poses with the learned potential PET-MAD (72 atoms): 1,314 s on 16 vCPUs (Intel Xeon).", "a search for a step's saddles with the learned potential PET-MAD (72 atoms): 735 s on 16 vCPUs (AMD EPYC).", "rev-vdW-DF2 search for a saddle and its ends in our DFT code, with the learned potential PET-MAD choosing the steps (72 atoms): 337 s on 16 vCPUs (AMD EPYC).", "rev-vdW-DF2 relaxation of a slab in our DFT code (64 atoms): 33 s on 16 vCPUs (AMD EPYC).", "rev-vdW-DF2 single point on a slab in our DFT code, with a search for lower electronic states, 3 runs (64 to 72 atoms): 61 to 368 s each on 16 vCPUs (AMD EPYC, Intel Xeon).", "r²SCAN+rVV10 single point on a slab in our DFT code, with a search for lower electronic states, 2 runs (64 to 72 atoms): 156 to 170 s each on 16 vCPUs (AMD EPYC).", "optB88-vdW single point on a slab in our DFT code, with a search for lower electronic states, 2 runs (64 to 72 atoms): 51 to 78 s each on 16 vCPUs (AMD EPYC, Intel Xeon).", "RPBE single point on a slab in our DFT code, with a search for lower electronic states, 2 runs (64 to 72 atoms): 42 to 118 s each on 16 vCPUs (AMD EPYC, Intel Xeon).", "searches for saddles and their ends with a learned potential, and not DFT (72 atoms): 17 s on one shared H100.", "rev-vdW-DF2 force constants of an adsorbate by finite differences in our DFT code, 2 runs (72 atoms): 396 to 951 s each on 16 vCPUs (AMD EPYC, Intel Xeon)."]}